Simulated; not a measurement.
{"formula": "SrSn4Se5", "space_group": "Immm", "property": "electronic permittivity and Born charges", "method": {"name": "HSE06 perturbation theory, with the ions held, on the structure from r²SCAN+rVV10", "program": "dft", "known_error": "In our tests of HSE06 on 19 crystals without moments, the electronic permittivity was typically 2% from the measured one, and at worst 35% too low."}, "notes": ["The values leave out spin–orbit coupling."], "caution": "Some of these results are doubtful; see the notes after them.", "structure": {"cell": {"a": 4.279, "b": 6.045, "c": 21.45}, "sites": [["Sr", "2a", 0, 0, 0], ["Sn", "4i", 0, 0, 0.202], ["Sn", "4i", 0, 0, 0.3991], ["Se", "2d", 0.5, 0, 0.5], ["Se", "4j", 0.5, 0, 0.1039], ["Se", "4j", 0.5, 0, 0.3014]], "relaxed_in": "r²SCAN+rVV10", "starting_structure": "a calculated one from the Alexandria database"}, "values": {"electronic_permittivity": null, "refractive_index": null, "principal_refractive_indices": null, "birefringence": null, "reflectance_below_the_gap": null, "electronic_polarisability_Å3_per_formula_unit": null, "electronic_permittivity_tensor": null, "born_charges_e": null}, "ground_state": {"method": "r²SCAN+rVV10", "program": "dft", "energy_above_hull_meV_per_atom": 53, "magnetic_order": "none"}, "notes_on_the_results": {"notes": ["The numbers that follow are only as calculated, and are too unsure to count as results. The response to a field didn't converge with the k-points of our usual mesh, and no finer one was run.", "Electronic permittivity ε∞, with the ions held: 17.83 along a, 22.99 along b and 17.90 along c, with a mean of 19.57. Well below the gap and above the vibrations, the mean gives a refractive index of 4.424, and the birefringence is 0.571.", "Born charges in e, as means over directions: Sr +2.25 (principal values +1.73, +1.85 and +3.17), Sn1 +4.71 (principal values +3.64, +5.09 and +5.41), Sn2 +5.36 (principal values +4.81, +5.57 and +5.70), Se1 −4.01 (principal values −5.72, −5.37 and −0.92), Se2 −4.47 (principal values −6.19, −3.70 and −3.54), Se3 −4.73 (principal values −5.33, −5.03 and −3.82).", "Where the gap without exact exchange is narrow or closed, as it is here, HSE06's electronic permittivity can be far off.", "The structure's stability wasn't tested in HSE06. In r²SCAN+rVV10 a vibration at Γ is imaginary, at 49i cm⁻¹.", "The remaining notes are on the crystal's structure and ground state.", "In r²SCAN+rVV10, a gap as narrow as this crystal's is often half the real one, or less."]}, "run_times": {"this_property": ["HSE06 single point (10 atoms, 25 k-points): 22 s on 16 vCPUs (Intel Xeon).", "HSE06 DFPT permittivity and Born charges with their ground state (10 atoms, 25 k-points): 16 min on 16 vCPUs (Intel Xeon).", "Together these used 4.4 vCPU-hours."]}}